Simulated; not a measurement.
{"formula": "Ca4Nb2O9", "space_group": "P2_1/c", "property": "point defect", "of": {"defect": "Nb vacancy", "site": ["Nb", "4e", 0.3301, 0.5082, 0.1621]}, "method": {"name": "HSE06 supercell at one k-point, with the atoms held where r²SCAN left them after a search in PBEsol, and corrected for its size", "program": "VASP 6.6.1, with our DFT code for the band gap and the permittivities, and pydefect 0.10.1 for the correction", "known_error": "This sort of defect wasn't checked systematically, but donors' levels deeper than 0.1 eV were 0.3 eV from measured ones on average, and anion vacancies' 0.5 eV."}, "notes": ["Only the nearest neighbours are listed, so longer bonds may be left out.", "In such a compound of Nb, HSE06's gap may be too wide as well as too narrow, and the levels' depths err with it.", "The remaining notes are on the crystal's structure and ground state.", "In a wide-gap oxide of Ti, V, Nb, Ta, Mo or W, the gap in r²SCAN is typically 0 to 15% below the measured edge of absorption, by our tests."], "caution": "Some of these results are doubtful; see the notes after them.", "values": {"host_band_gap_eV": 4.95, "stable_charges": null, "transition_levels": [{"charges": "+3/+2", "above_valence_band_eV": 1.43, "below_conduction_band_eV": 3.52}, {"charges": "+2/-1", "above_valence_band_eV": null, "below_conduction_band_eV": null}, {"charges": "-1/-3", "above_valence_band_eV": 2.03, "below_conduction_band_eV": 2.92}, {"charges": "-3/-5", "above_valence_band_eV": 3.28, "below_conduction_band_eV": 1.67}]}, "structure": {"cell": {"a": 9.82, "b": 5.522, "c": 17.049, "beta": 123.98}, "sites": [["Ca", "2a", 0, 0, 0], ["Ca", "2d", 0.5, 0, 0.5], ["Ca", "4e", 0.0449, 0.0204, 0.3917], ["Ca", "4e", 0.2865, 0.5022, 0.7705], ["Ca", "4e", 0.3776, 0.0165, 0.0738], ["Nb", "4e", 0.1768, 0.5103, 0.3371], ["Nb", "4e", 0.3301, 0.5082, 0.1621], ["O", "4e", 0.0474, 0.7005, 0.7502], ["O", "4e", 0.1244, 0.616, 0.4246], ["O", "4e", 0.1714, 0.1699, 0.5515], ["O", "4e", 0.1995, 0.7019, 0.6291], ["O", "4e", 0.2232, 0.0926, 0.7342], ["O", "4e", 0.2636, 0.2096, 0.4026], ["O", "4e", 0.3798, 0.6778, 0.3989], ["O", "4e", 0.4435, 0.6183, 0.1066], ["O", "4e", 0.479, 0.2133, 0.2175]], "relaxed_in": "r²SCAN", "starting_structure": "a calculated one from the Materials Project"}, "ground_state": {"method": "r²SCAN", "program": "our DFT code", "energy_above_hull_meV_per_atom": 0, "magnetic_order": "none"}, "notes_on_the_results": {"notes": ["Charges from +3 to −5 were calculated, in a supercell of 120 atoms whose images lie 11.0 Å apart. There, at one mean-value k-point, away from Γ, VASP relaxed 86 defect structures with PBEsol, and then, with r²SCAN, the best at each charge that the defect held. A relaxation stops, often at its first step in the second functional, once it is predicted to gain under 4 meV more in the first or 8 meV in the second, and that gain is counted. One that runs out of steps may have up to 50 meV left. The size correction (after Kumagai and Oba) uses a static permittivity of 21 to 51 by axis. Of two sites it is on the one that is lowest at a charge of −5, by 0.05 eV in PBEsol. Its other charges were started only there, and on another site its levels may differ.", "VASP then ran HSE06 on nine of the defect's structures and on the perfect cell, with the atoms held. Those are the states that were stable in r²SCAN or might become so, and the hybrid hasn't tested any other charge. The valence-band top is the perfect cell's highest level, moved by r²SCAN's step from its k-point to the true top, and the gap of 4.9 eV is HSE06's by our DFT code.", "The study in r²SCAN has these doubts. The closed shell at a charge of +1 came out unstable beside a stable open one, from whose structure it wasn't started. So a lower form or spin of it may have been missed, and its energy and levels aren't settled. The hybrid ran only on its structures, so a level beside a charge of +1 isn't settled here either.", "As the Fermi level rises through the gap, the defect's charge seems to go from +3 to +2, then −1, then −3, then −5. (+3/+2) lies 1.43 eV above the valence-band top and 3.52 eV below the conduction-band bottom. (+2/−1) isn't settled, and came out 1.68 eV above the valence-band top and 3.27 eV below the conduction-band bottom. It takes more than one electron at once (negative U), and there the charge +1 lies 0.34 eV higher and 0 lies 0.26 eV higher. (−1/−3) lies 2.03 eV above the valence-band top and 2.92 eV below the conduction-band bottom. It takes more than one electron at once, but there the charge −2 lies 0.05 eV higher, so near that a negative U isn't shown. (−3/−5) lies 3.28 eV above the valence-band top and 1.67 eV below the conduction-band bottom. It takes more than one electron at once (negative U), and there the charge −4 lies 0.67 eV higher.", "Counting from the valence-band top, the study from r²SCAN's energies, in the same gap, has (+3/+2) at 1.53 eV; (+2/−1) at 1.62 eV; (−1/−2) at 1.67 eV; (−2/−3) at 2.11 eV; (−3/−5) at 3.12 eV. Not all of that study's levels are settled.", "At a charge of −5, its 6 nearest O (at first 1.92 to 2.17 Å away) move by 0.1 to 0.4 Å outwards. At a charge of −3, one Ca atom nearby moves 1.8 Å towards the site, and then has 5 O at 2.18 to 2.29 Å, and two O have formed a bond of 1.50 Å. At a charge of −1, one Ca atom nearby moves 2.0 Å towards the site, and then has 5 O at 2.18 to 2.31 Å, and 3 atoms have between them formed 2 O–O bonds of 1.47 Å. At a charge of +2, with one unpaired electron and 85% of the atoms' spin on two O, one O atom nearby moves 2.6 Å, into the empty site, and then has 2 O at 1.43 Å, and 5 atoms have between them formed 3 O–O bonds of 1.37 to 1.44 Å. At a charge of +3, one O atom nearby moves 1.8 Å, and then has 1 O at 1.36 Å, while one other O atom moves 1.1 Å towards the site, and 6 atoms have between them formed 3 O–O bonds of 1.36 to 1.48 Å.", "At a charge of +2, HSE06 leaves a force of 1.7 eV/Å, net of any in the perfect cell, on an atom, so that state might gain up to some tenths of an eV by relaxing.", "At a charge of 0 and −3 at least one starting structure didn't settle, or rearranged the whole cell, and is left out. At a charge of −3 or above, the vacancy's holes can bond the anions around it in many ways. So further starting structures brought those anions together, or moved one towards the empty site. The most promising new structures, if any, were also relaxed in r²SCAN, and count where it finds them clearly lower. A still lower one isn't ruled out. At a charge of −5 the correction for the cell's size is 1.9 eV. It takes the charge as a point, and hasn't been tested here at so high a charge, so what rests on that state is less sure than usual."]}, "run_times": {"this_property": ["Our DFT code, r²SCAN single point (60 atoms, 16 k-points): 16 s on 16 vCPUs (AMD EPYC).", "Our DFT code, HSE06 single point with band energies (60 atoms, 8 k-points, bands at 4 k-points): 5.8 min on 32 vCPUs (AMD EPYC).", "Our DFT code, r²SCAN single point with band energies (60 atoms, 30 k-points, bands at 4 k-points): 19 s on 16 vCPUs (AMD EPYC).", "Our DFT code, r²SCAN DFPT Γ-point phonons, permittivity and Born charges with their ground state (60 atoms, 16 k-points, further k-points of its own for the field's response): 6.7 min on 16 vCPUs (AMD EPYC).", "pydefect, finite-size charge corrections, 104 runs: 2 to 5 s each on 4 vCPUs, summing to 5.2 min.", "Its runs, timed or not, include those on the perfect crystal, and the semilocal search for the defect's structures."]}}